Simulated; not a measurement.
{"material": "amorphous SiO₂/largely crystalline HfO₂ with an oxide layer of 50% Nd and 50% W", "family": "dipole layers between amorphous silica and largely crystalline hafnia", "design": {"dopant": "W", "codopant": "Nd", "share": 50}, "added_cations_1e14_per_cm2": {"Nd": 3.63, "W": 3.63}, "method": "Learned potentials made this structure. NEP89 quenched the two films, and PET-MAD relaxed them, and then, with every mass set to 25 u, melted the middle of the stack at 5000 K, held it at 3200 K for 4.5 ps, cooled it to 1400 K in 9 ps and then to 100 K, and relaxed it. r²SCAN in our DFT code at 500 eV (PAW, Γ point, dipole correction) then relaxed it for up to 12 steps, towards 0.12 eV/Å. Atoms tagged 0 stayed where the potentials put them, and those tagged 2 moved as one body. The undoped stacks' and crystalline oxides' values were calculated beforehand in our DFT code, with the same PAW files. A threshold shift is the vacuum step of a blank, which is the same stack with a layer of HfO₂, less this stack's. The learned potential is poor for open 4f shells, so it melted La in place of Nd, and only the DFT relaxation tells the two apart. There Nd is trivalent, with its 4f electrons held in the core, so their levels are left out of the gap.", "check_against_measurements": "This method missed its check: for six elements, differences between mean shifts were 0.32 V off, where 0.25 was allowed and predicting no change gives 0.44. That supports a large change's direction, and not its size. The other quantities are unchecked. No measured shift was compared for Nd. No measured shift was compared for W.", "limits": "There is no silicon channel, gate metal or fixed charge, and the layer was put at the interface by hand. The potentials have no explicit long-range electrostatics. PET-MAD's energies favour large dipoles more than r²SCAN's do, so it probably exaggerates differences between layers. The slab's free faces can set its gap. The melt's height is fixed by an assumed volume for each oxide, which the added thickness mostly repeats.", "note": "This is one small glass. Its step scatters from glass to glass by 0.6 to 1.2 V, depending on the layer, so only the mean of many is a prediction. A state's shares are as our DFT code divides it among the atoms, and another division would give other shares.", "caution": "Some of these results are doubtful; see the notes after them.", "zero_of_the_shifts": "The blank only adds HfO₂ to HfO₂, which should shift nothing, yet its vacuum step lies 0.26 ± 0.05 V from that of the stack with no layer, for an unknown cause. So the zero of these shifts is unsure by about that much, and those from the blank were mostly more negative than the measured ones.", "threshold_shift_of_all_cells_V": {"mean": -0.322, "standard_error": 0.081, "cells": 128, "mean_from_the_stack_with_no_layer": -0.058}, "r2SCAN": {"vacuum_step_hafnia_less_silica_eV": -1.235, "slab_gap_eV": 3.617, "highest_filled_state_shares": {"O": 0.96, "Si": 0.0, "Hf": 0.04, "Nd": 0.0, "W": 0.0}, "lowest_empty_state_shares": {"O": 0.39, "Si": 0.0, "Hf": 0.13, "Nd": 0.02, "W": 0.46}, "threshold_shift_V": 0.005, "largest_force_left_eV_per_angstrom": 0.192, "dopants": {"Nd": {"effective_coordination_number": 4.88, "oxygen_bond_angstrom": 2.352, "share_of_its_oxygens_on_Si": 0.38, "share_of_its_oxygens_on_Hf": 0.33}, "W": {"effective_coordination_number": 4.22, "oxygen_bond_angstrom": 1.804, "share_of_its_oxygens_on_Si": 0.0, "share_of_its_oxygens_on_Hf": 0.65}}, "Si_O_Si_bridges": 45, "oxygens_on_one_Si": 6, "O_O_bonds": 0}, "structure_from_the_learned_potentials": {"cell_angstrom": [10.5, 10.5, 30.0], "elements": "O Si O O Si Si O O O O O Si O Si O Si O O Si O O O O Si Si O Si O Si O Si O O O Si Si O O Si O O O Si O Si O Si Si Si O O O Si Si O O O Si O O O O O O O Si O O O O O O O O O Hf Hf O O O O O O O O Hf O O O O O O O Hf O O O O O O Hf Hf O O O O Hf O Hf Hf O O O Hf Hf O O O O Hf O O O Hf O Hf O O O Hf Hf Hf O Hf O Hf O Hf Hf Hf Hf O O Hf O O O O O O O Nd O W W O O O O W W O Nd O O Nd O O O Nd", "tags": "10000011001001100010110110111100101010111001000100110000111000100000101021221112222212211222121221111221111112211112122111212222222222111122111111111111111111111111111111", "positions_angstrom": [[8.592, 9.333, 9.604], [5.124, 1.172, 6.161], [5.323, 3.706, 8.499], [8.865, 1.651, 5.864], [7.66, 2.62, 6.383], [10.136, 1.412, 6.834], [7.955, 0.174, 11.793], [3.732, 0.822, 10.219], [8.237, 4.099, 6.13], [4.528, 6.225, 8.505], [2.335, 8.157, 12.97], [8.641, 9.618, 7.991], [7.549, 8.554, 5.139], [3.702, 1.293, 11.796], [2.863, 0.187, 12.668], [0.167, 6.698, 8.525], [8.772, 8.165, 7.289], [3.753, 8.69, 8.966], [3.014, 10.084, 9.372], [9.89, 0.076, 7.712], [9.725, 4.243, 10.04], [5.162, 1.491, 12.449], [0.75, 8.021, 7.729], [8.482, 9.223, 11.25], [3.043, 9.149, 11.961], [2.434, 0.303, 8.025], [5.8, 7.993, 11.259], [9.843, 8.968, 12.063], [2.169, 3.588, 10.704], [2.916, 2.744, 11.88], [5.025, 7.752, 8.549], [9.002, 6.321, 5.32], [6.283, 2.039, 10.249], [10.246, 2.674, 7.862], [8.838, 1.5, 11.842], [6.013, 2.256, 8.696], [9.35, 1.719, 10.308], [3.163, 4.462, 7.102], [10.193, 2.808, 9.477], [1.357, 4.812, 11.416], [7.294, 8.25, 11.814], [3.552, 1.296, 5.781], [1.809, 5.321, 6.799], [4.65, 9.111, 11.668], [9.44, 5.14, 6.349], [1.423, 5.681, 8.352], [2.34, 0.419, 6.415], [10.322, 5.395, 11.045], [8.935, 7.883, 5.68], [7.305, 10.165, 7.266], [2.13, 9.418, 10.593], [9.998, 1.622, 12.966], [4.047, 4.688, 8.494], [1.264, 8.144, 6.18], [5.156, 1.198, 7.799], [0.493, 4.634, 6.079], [6.126, 8.026, 9.658], [6.168, 2.608, 11.779], [7.733, 2.642, 12.342], [9.471, 5.82, 7.826], [0.996, 1.225, 6.009], [10.416, 8.448, 5.276], [9.56, 5.437, 12.433], [2.024, 6.709, 5.933], [6.22, 2.295, 5.671], [6.49, 9.203, 6.218], [7.465, 2.416, 7.987], [5.609, 8.139, 7.074], [10.383, 6.757, 10.124], [2.268, 9.375, 5.892], [1.26, 2.596, 9.865], [5.518, 10.246, 5.483], [4.286, 5.06, 24.811], [0.526, 4.992, 21.066], [6.77, 10.308, 23.043], [8.245, 3.309, 24.43], [0.804, 6.798, 20.212], [3.838, 4.884, 19.733], [6.261, 7.074, 19.4], [1.52, 3.306, 23.044], [4.288, 8.558, 24.808], [6.767, 3.31, 23.048], [9.492, 3.317, 22.843], [4.288, 1.558, 24.808], [0.398, 2.98, 15.999], [5.655, 5.06, 23.338], [4.245, 10.311, 22.851], [4.456, 9.443, 18.564], [8.4, 8.326, 17.596], [1.52, 6.805, 23.047], [1.846, 1.554, 24.858], [9.54, 1.561, 24.796], [6.654, 10.204, 19.625], [0.406, 5.056, 23.33], [7.908, 8.502, 21.393], [7.1, 8.56, 24.859], [1.845, 5.053, 24.86], [8.262, 4.6, 20.823], [0.552, 8.545, 21.187], [0.315, 9.142, 15.918], [8.101, 10.41, 20.989], [0.41, 8.555, 23.327], [4.241, 6.811, 22.852], [3.308, 10.369, 16.246], [9.425, 10.175, 19.586], [10.423, 2.331, 18.804], [6.443, 8.815, 18.226], [2.731, 7.344, 19.848], [4.636, 10.398, 20.544], [0.41, 1.555, 23.326], [7.1, 1.558, 24.858], [8.219, 2.025, 20.698], [5.91, 5.274, 21.281], [9.845, 9.777, 17.52], [6.648, 3.308, 20.714], [1.846, 8.557, 24.858], [2.688, 6.508, 15.797], [6.769, 6.808, 23.048], [1.522, 10.306, 23.041], [4.449, 6.644, 20.582], [10.431, 5.613, 15.937], [9.304, 4.392, 18.252], [9.538, 5.061, 24.804], [9.856, 3.307, 20.525], [9.54, 8.557, 24.799], [8.246, 6.807, 24.431], [4.24, 3.314, 22.853], [9.493, 6.81, 22.842], [7.098, 5.058, 24.861], [2.991, 3.305, 24.437], [8.246, 10.307, 24.428], [5.657, 1.558, 23.336], [9.496, 10.309, 22.842], [2.992, 10.305, 24.434], [9.253, 6.757, 19.66], [9.34, 6.323, 17.666], [1.921, 4.344, 14.326], [7.685, 6.616, 20.933], [2.992, 6.805, 24.437], [5.658, 8.559, 23.336], [0.893, 10.387, 20.388], [2.761, 0.166, 20.558], [1.143, 9.846, 18.442], [4.24, 3.599, 18.336], [5.647, 1.548, 21.258], [8.303, 3.372, 16.013], [5.575, 5.858, 14.424], [6.194, 10.454, 16.867], [4.995, 5.045, 17.065], [4.618, 2.338, 16.441], [5.405, 7.804, 16.611], [9.473, 3.822, 13.988], [2.411, 4.155, 17.288], [1.683, 5.054, 15.92], [4.58, 0.718, 17.144], [9.091, 1.0, 16.924], [4.14, 1.514, 18.791], [5.095, 6.642, 11.659], [0.736, 6.876, 18.145], [5.933, 6.162, 16.1], [9.576, 2.77, 17.156], [6.131, 3.39, 18.879], [2.597, 8.358, 17.416], [3.312, 4.349, 9.887], [0.34, 1.628, 21.256], [3.89, 5.3, 12.784], [5.539, 4.019, 12.046], [7.685, 6.028, 16.375], [5.099, 8.54, 21.245], [0.604, 9.744, 13.676]]}, "structure_after_r2SCAN": {"cell_angstrom": [10.5, 10.5, 30.0], "elements": "O Si O O Si Si O O O O O Si O Si O Si O O Si O O O O Si Si O Si O Si O Si O O O Si Si O O Si O O O Si O Si O Si Si Si O O O Si Si O O O Si O O O O O O O Si O O O O O O O O O Hf Hf O O O O O O O O Hf O O O O O O O Hf O O O O O O Hf Hf O O O O Hf O Hf Hf O O O Hf Hf O O O O Hf O O O Hf O Hf O O O Hf Hf Hf O Hf O Hf O Hf Hf Hf Hf O O Hf O O O O O O O Nd O W W O O O O W W O Nd O O Nd O O O Nd", "tags": "10000011001001100010110110111100101010111001000100110000111000100000101021221112222212211222121221111221111112211112122111212222222222111122111111111111111111111111111111", "positions_angstrom": [[8.585, 9.298, 9.596], [5.124, 1.172, 6.161], [5.323, 3.706, 8.499], [8.865, 1.651, 5.864], [7.66, 2.62, 6.383], [10.136, 1.412, 6.834], [7.883, 0.103, 11.747], [3.733, 0.809, 10.222], [8.237, 4.099, 6.13], [4.528, 6.225, 8.505], [2.26, 8.177, 12.956], [8.641, 9.618, 7.991], [7.549, 8.554, 5.139], [3.698, 1.282, 11.797], [2.841, 0.186, 12.653], [0.167, 6.698, 8.525], [8.772, 8.165, 7.289], [3.753, 8.69, 8.966], [3.008, 10.075, 9.37], [9.89, 0.076, 7.712], [9.733, 4.217, 10.036], [5.159, 1.467, 12.445], [0.75, 8.021, 7.729], [8.419, 9.136, 11.239], [3.021, 9.139, 11.96], [2.434, 0.303, 8.025], [5.741, 7.935, 11.206], [9.769, 8.9, 12.053], [2.148, 3.55, 10.679], [2.926, 2.748, 11.868], [5.025, 7.752, 8.549], [9.002, 6.321, 5.32], [6.262, 2.074, 10.258], [10.246, 2.674, 7.862], [8.807, 1.398, 11.796], [6.013, 2.256, 8.696], [9.314, 1.675, 10.272], [3.163, 4.462, 7.102], [10.175, 2.775, 9.478], [1.364, 4.797, 11.379], [7.231, 8.148, 11.806], [3.552, 1.296, 5.781], [1.809, 5.321, 6.799], [4.63, 9.053, 11.724], [9.44, 5.14, 6.349], [1.423, 5.681, 8.352], [2.34, 0.419, 6.415], [10.319, 5.388, 11.028], [8.935, 7.883, 5.68], [7.305, 10.165, 7.266], [2.122, 9.411, 10.584], [9.988, 1.494, 12.902], [4.047, 4.688, 8.494], [1.264, 8.144, 6.18], [5.156, 1.198, 7.799], [0.493, 4.634, 6.079], [6.131, 8.108, 9.626], [6.17, 2.596, 11.809], [7.751, 2.573, 12.329], [9.471, 5.82, 7.826], [0.996, 1.225, 6.009], [10.416, 8.448, 5.276], [9.555, 5.436, 12.403], [2.024, 6.709, 5.933], [6.22, 2.295, 5.671], [6.49, 9.203, 6.218], [7.465, 2.416, 7.987], [5.609, 8.139, 7.074], [10.384, 6.752, 10.119], [2.268, 9.375, 5.892], [1.238, 2.531, 9.883], [5.518, 10.246, 5.483], [4.041, 5.123, 24.6], [0.293, 5.06, 20.86], [6.525, 10.372, 22.833], [8.0, 3.373, 24.22], [0.544, 6.853, 19.987], [3.807, 5.039, 19.242], [6.067, 7.151, 19.225], [1.275, 3.369, 22.834], [4.043, 8.621, 24.597], [6.522, 3.374, 22.837], [9.248, 3.381, 22.632], [4.043, 1.622, 24.597], [0.208, 3.016, 15.823], [5.41, 5.123, 23.127], [4.0, 10.374, 22.64], [4.209, 9.51, 18.379], [8.173, 8.443, 17.411], [1.275, 6.869, 22.836], [1.601, 1.617, 24.647], [9.295, 1.625, 24.586], [6.42, 10.269, 19.412], [0.162, 5.12, 23.119], [7.696, 8.569, 21.193], [6.855, 8.624, 24.648], [1.6, 5.117, 24.649], [8.033, 4.659, 20.616], [0.332, 8.588, 20.988], [0.123, 9.194, 15.781], [7.859, 10.484, 20.781], [0.165, 8.618, 23.117], [3.997, 6.875, 22.642], [3.007, 10.312, 16.054], [9.214, 10.29, 19.408], [10.165, 2.522, 18.595], [6.219, 8.873, 18.029], [2.491, 7.366, 19.64], [4.398, 10.474, 20.325], [0.165, 1.619, 23.116], [6.856, 1.622, 24.647], [7.981, 2.091, 20.527], [5.653, 5.321, 21.071], [9.635, 9.872, 17.351], [6.41, 3.376, 20.487], [1.601, 8.621, 24.648], [2.513, 6.613, 15.71], [6.524, 6.872, 22.838], [1.278, 10.37, 22.831], [4.254, 6.712, 20.326], [10.264, 5.644, 15.705], [8.946, 4.526, 17.906], [9.294, 5.125, 24.593], [9.621, 3.36, 20.371], [9.295, 8.621, 24.588], [8.001, 6.871, 24.221], [3.995, 3.378, 22.642], [9.248, 6.874, 22.632], [6.853, 5.122, 24.65], [2.746, 3.368, 24.226], [8.001, 10.371, 24.218], [5.412, 1.622, 23.126], [9.251, 10.373, 22.632], [2.748, 10.369, 24.223], [9.016, 6.821, 19.415], [9.119, 6.427, 17.374], [1.882, 4.435, 14.162], [7.481, 6.684, 20.713], [2.747, 6.868, 24.226], [5.413, 8.623, 23.125], [0.685, 10.431, 20.227], [2.538, 0.344, 20.311], [0.917, 9.86, 18.299], [4.163, 3.642, 17.941], [5.408, 1.622, 21.04], [8.126, 3.432, 15.667], [5.295, 6.38, 14.076], [5.924, 10.396, 16.605], [4.931, 4.849, 16.436], [4.391, 2.262, 16.089], [5.065, 7.72, 16.622], [9.467, 3.723, 13.824], [2.242, 4.178, 17.076], [1.539, 5.14, 15.746], [4.318, 0.688, 16.882], [8.84, 1.094, 16.782], [3.972, 1.589, 18.492], [4.929, 6.582, 11.329], [0.519, 6.914, 17.923], [5.712, 6.278, 15.77], [9.322, 2.876, 16.928], [6.006, 3.428, 18.621], [2.369, 8.385, 17.303], [3.303, 4.308, 9.875], [0.109, 1.686, 21.053], [3.84, 5.261, 12.617], [5.582, 4.005, 12.169], [7.475, 6.242, 16.008], [4.853, 8.611, 21.023], [0.571, 9.72, 13.603]]}, "notes_on_the_results": {"known_limit": "Where our DFT code holds a lanthanide's 4f shell in the core, it uses pslibrary's PAW files with an added f projector. That projector was set by agreement with VASP, so a repeat in VASP isn't wholly independent. "}, "run_times": ["melt and quench of 2 cells with the learned potential PET-MAD, 64 runs (170 atoms): 2,180 to 5,684 s each on 4 vCPUs (AMD EPYC, Intel Xeon).", "r²SCAN relaxation in our DFT code, 128 runs (170 atoms): 143 to 1,262 s each on 16 vCPUs (AMD EPYC, Intel Xeon).", "HSE06 single point in our DFT code, 4 runs (170 atoms): 430 to 771 s each on 16 vCPUs (AMD EPYC, Intel Xeon)."]}